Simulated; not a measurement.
{"formula": "La6TiGe2S14", "space_group": "P3", "property": "refractive index and optical absorption", "method": {"name": "r²SCAN by independent particles, moved to HSE06's gap, without excitons, local fields, phonons or spin–orbit coupling", "program": "dft", "known_error": "We have no test on magnets, and in our tests on 54 other crystals with direct gaps over 1.2 eV, it missed the refractive index measured below the gap by 3% on average."}, "notes": ["In a magnet one shift for all transitions is crude, and those within an ion's own shell, which colour many such crystals, are missing. r²SCAN misplaces the f levels of La, so the transitions from or to them are unreliable.", "HSE06 can hold up moments and open a false gap in a compound that is really a metal, as many with one d electron or a mixed valence are.", "The onsets share the error of HSE06's gap. In our tests on 44 magnetic insulators of 3d metals, HSE06 missed the measured gap, mostly an edge of absorption, by 0.7 eV on average, and was usually too wide.", "The remaining notes are on the crystal's structure and ground state.", "r²SCAN can choose the wrong magnetic order, or give one to a crystal that really has none."], "caution": "Some of these results are doubtful; see the notes after them.", "structure": {"cell": {"a": 10.375, "c": 5.858}, "sites": [["La", "3d", 0.1257, 0.3569, 0], ["La", "3d", 0.3558, 0.2299, 0.5042], ["Ti", "1a", 0, 0, 0.2345], ["Ge", "1b", "1/3", "2/3", 0.5814], ["Ge", "1c", "2/3", "1/3", 0.0895], ["S", "1b", "1/3", "2/3", 0.2095], ["S", "1c", "2/3", "1/3", 0.7173], ["S", "3d", 0.0865, 0.2417, 0.4707], ["S", "3d", 0.1083, 0.5877, 0.7297], ["S", "3d", 0.2417, 0.158, 0.001], ["S", "3d", 0.522, 0.1081, 0.2365]], "relaxed_in": "r²SCAN", "starting_structure": "a guess, made by putting other elements into another crystal's structure, and relaxing or resizing it with learned potentials"}, "values": {"refractive_index_at_long_wavelengths": 2.58, "electronic_permittivity": 6.66, "refractive_index_at_589_nm": 2.68, "refractive_index_at_589_nm_by_polarisation": {"across c": 2.71, "along c": 2.6}, "birefringence_at_long_wavelengths": 0.029, "birefringence_at_589_nm": 0.11, "abbe_number": null, "onset_of_direct_absorption_at_1_per_μm_eV": 1.55, "onset_above_band_gap_eV": 0.13, "onset_of_direct_absorption_at_10_per_μm_eV": 2.56, "direct_absorption_at_589_nm_per_μm": 1.0, "efficiency_of_an_ideal_solar_cell_0.5_μm_thick_by_direct_absorption_percent": 26.3}, "ground_state": {"method": "r²SCAN", "program": "dft", "energy_above_hull_meV_per_atom": 0, "magnetic_order": "antiferromagnetic"}, "notes_on_the_results": {"notes": ["Every transition is moved up by 0.64 eV, which makes the least direct gap 1.43 eV, as in HSE06. That is also its band gap, to within 0.02 eV.", "The transition across r²SCAN's least direct gap is forbidden or nearly so: its Kane energy 2|p|²/m is under 0.01 eV. The first transition at that point whose mean Kane energy is 1 eV or more lies 2.42 eV higher.", "The polarisations' onsets lie close together: their spread, from where one reaches 1 per μm to where all do, is 0.02 eV.", "Up to 8 eV, the mean ε₂, smoothed, has peaks of 1.3 at 1.7 eV, 1.9 at 2.6 eV and 9.7 at 7.1 eV.", "Light of 589 nm lies above the direct gap, so the index there is the real part of a complex one, which we haven't tested and which can change fast with the wavelength. The mean index rises by 0.3157 from 656 to 486 nm, for an Abbe number of 5.3, which doesn't count, since the crystal absorbs at or near those wavelengths.", "Sunlight (AM1.5G) offers 32.1 mA/cm² above the band gap of 1.42 eV, of which a film 500 nm thick on a mirror, with no reflection at its front, absorbs 25.6. With only the radiative loss of a perfect absorber with that gap, a film's efficiency would be 26.3%.", "The remaining notes are on the crystal's structure and ground state.", "Without a U, the gap in r²SCAN of a compound with moments on an open d shell can be several times too narrow."]}, "run_times": {"this_property": ["HSE06 single point with band energies (46 atoms, 9 k-points, bands at 4 k-points, spin-polarised): 3.9 min on 32 vCPUs (AMD EPYC).", "r²SCAN single point with independent-particle optics, 2 runs (46 atoms, 4×4×4 k-mesh, spin-polarised): 3.6 min (1 k-point for the optics, 221 empty bands) and 4.2 h (354 empty bands) on 16 vCPUs (AMD EPYC).", "Together these used 71 vCPU-hours."]}}